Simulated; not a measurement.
{"formula": "KNa2YBr6", "space_group": "R3", "property": "refractive index and optical absorption", "method": {"name": "r²SCAN+rVV10 by independent particles, moved to HSE06's gap, without excitons, local fields, phonons or spin–orbit coupling", "program": "dft", "known_error": "In our tests on 54 crystals with direct gaps over 1.2 eV, it missed the refractive index measured below the gap by 3% on average, while Abbe numbers were about a quarter too high, and absorption near the edge was often only half the measured."}, "notes": ["The onsets rest on HSE06's gap, which is too narrow in such halides, and leave out excitons, which lower a real edge and so take back part of that error. In our tests on five, that gap lay from 1.5 eV under the measured edge of absorption to 0.3 above it.", "Coordinates of k are in the reciprocal axes of the conventional cell.", "The remaining notes are on the crystal's structure and ground state.", "The gap of a halide in r²SCAN+rVV10 is typically 25 to 35% too narrow, by our tests."], "caution": "Some of these results are doubtful; see the notes after them.", "values": {"refractive_index_at_long_wavelengths": 1.72, "electronic_permittivity": 2.94, "refractive_index_at_589_nm": 1.75, "birefringence_at_long_wavelengths": 0.002, "birefringence_at_589_nm": 0.002, "abbe_number": 33, "onset_of_direct_absorption_at_1_per_μm_eV": 5.82, "onset_above_band_gap_eV": 0.03, "onset_of_direct_absorption_at_10_per_μm_eV": 5.84, "direct_absorption_at_589_nm_per_μm": 0, "efficiency_of_an_ideal_solar_cell_0.5_μm_thick_by_direct_absorption_percent": 0.0}, "structure": {"cell": {"a": 7.418, "c": 20.238}, "sites": [["K", "3a", 0, 0, 0], ["Na", "3a", 0, 0, 0.1945], ["Na", "3a", 0, 0, 0.7082], ["Y", "3a", 0, 0, 0.5163], ["Br", "9b", 0.0179, 0.3403, 0.1101], ["Br", "9b", 0.0653, 0.7111, 0.2709]], "relaxed_in": "r²SCAN+rVV10", "starting_structure": "a calculated one from the Alexandria database"}, "ground_state": {"method": "r²SCAN+rVV10", "program": "dft", "energy_above_hull_meV_per_atom": 26, "magnetic_order": "none"}, "notes_on_the_results": {"notes": ["Every transition is moved up by 0.81 eV, which makes the least direct gap 5.82 eV, as in HSE06. The band gap in HSE06 is 5.79 eV, and without phonons nothing is absorbed between the two.", "The transition across r²SCAN+rVV10's least direct gap, at a point near k = (0.44, −0.12, 0.34), is weak: its Kane energy 2|p|²/m is 0.24 eV, as a mean over polarisations (0.09 across c and 0.55 along c). The first transition at that point whose mean Kane energy is 1 eV or more lies 0.58 eV higher. But absorption is strong just above that gap, so the transition across the least direct gap doesn't describe the edge.", "Up to 13 eV, the mean ε₂, smoothed by 0.1 eV, has peaks of 3.9 at 6.3 eV, 4.4 at 9.0 eV and 3.4 at 11.7 eV.", "Spin–orbit coupling, which is left out, narrows the least direct gap by 0.12 eV, and may move the onsets by as much."]}, "run_times": {"this_property": ["HSE06 single point with band energies (10 atoms, 16 k-points, bands at 4 k-points): 27 s on 16 vCPUs (Intel Xeon).", "r²SCAN+rVV10 single point with independent-particle optics (10 atoms, 4×4×4 k-mesh, 101 bands, k·p interpolation between the k-points): 44 s on 4 vCPUs (Intel Xeon).", "r²SCAN+rVV10 single point with independent-particle optics (10 atoms, 4×4×4 k-mesh, 1 k-point for the optics, 36 empty bands): 56 s on 4 vCPUs (Intel Xeon).", "Together these used 14 vCPU-minutes."]}}